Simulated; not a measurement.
{"formula": "Zr11VO24", "space_group": "P1", "property": "spontaneous polarisation and its reversal", "method": {"name": "r²SCAN+U (U = 1 eV on V), by the Berry phase along a path from a relaxed non-polar structure, at 0 K", "program": "The DFT code, with our own scripts for that structure, the path, the branch and the barrier", "known_error": "In our tests on 22 ferroelectric phases, the polarisation at 0 K was typically 28% from the one measured at finite temperature and usually too high, by half or more in all five with barriers under 5 meV per atom. At worst it was 6.6 times the measured one in SrBi₂Ta₂O₉ and 3.5 times in Sn₂P₂S₆, or 1.9 and 2.3 times other published values, which we took up only after seeing those misses. No measurement tests the barrier or the field."}, "notes": ["The polarisation by this route is the change from the reference, a non-polar structure halfway to the reversed crystal, on the one branch that the Berry phase follows over 11 points of a path from there to the crystal, which are interpolated and not relaxed. It is the charge that this route carries, and one that moves other atoms, or turns whole molecules, can give another size or the opposite sign.", "The components add as vectors along the cell's oblique axes, and so aren't projections.", "The remaining notes are on the crystal's structure and ground state.", "r²SCAN+U can choose the wrong magnetic order, or give one to a crystal that really has none.", "A U can give moments to a compound with one d electron that really has none, as it does the metal SrVO₃, and VO₂, whose ions really pair."], "caution": "Some of these results are doubtful; see the notes after them.", "values": {"spontaneous_polarisation_μC_per_cm2": null, "switching_barrier_upper_bound_meV_per_atom": 201, "polar_well_depth_upper_bound_meV_per_atom": null, "ideal_switching_field_upper_bound_MV_per_cm": null, "polarisation_by_this_route_μC_per_cm2": 123, "its_components_along_the_axes_μC_per_cm2": {"a": 108, "b": 47.0, "c": -69.6}, "quanta_between_branches_μC_per_cm2": {"a": 26.0, "b": 27.5, "c": 36.1}, "shifts_along_the_polarisation_Å": {"Zr1": 0.5, "Zr2": 0.86, "Zr3": 0.61, "Zr4": 0.58, "Zr5": 0.49, "Zr6": 0.99, "Zr7": 0.47, "Zr8": 0.36, "Zr9": 0.75, "Zr10": 0.28, "Zr11": 1.19, "V": 1.04, "O1": 0.58, "O2": 0.55, "O3": -0.83, "O4": 0.13, "O5": -0.93, "O6": 0.46, "O7": 0.26, "O8": -0.03, "O9": 0.49, "O10": 0.32, "O11": 0.35, "O12": -0.74, "O13": -0.79, "O14": 0.31, "O15": 0.07, "O16": 0.09, "O17": 0.37, "O18": 0.52, "O19": 0.37, "O20": -1.02, "O21": -0.96, "O22": 0.15, "O23": -0.02, "O24": 0.3}, "reference_band_gap_eV": 1.51, "reference_energy_above_the_crystal_meV_per_atom": null, "reference_structure": {"space_group": "P-1", "cell": {"a": 7.209, "b": 7.273, "c": 9.043, "alpha": 90.75, "beta": 90.39, "gamma": 119.52}, "sites": [["Zr", "1a", 0, 0, 0], ["Zr", "1c", 0, 0.5, 0], ["Zr", "1d", 0.5, 0, 0], ["Zr", "2i", 0.1697, 0.8584, 0.6342], ["Zr", "2i", 0.2138, 0.388, 0.6568], ["Zr", "2i", 0.2858, 0.6368, 0.3165], ["Zr", "2i", 0.3429, 0.1486, 0.3185], ["V", "1e", 0.5, 0.5, 0], ["O", "2i", 0.0463, 0.1005, 0.2235], ["O", "2i", 0.0522, 0.526, 0.7728], ["O", "2i", 0.1062, 0.3838, 0.443], ["O", "2i", 0.1595, 0.836, 0.3778], ["O", "2i", 0.1684, 0.8348, 0.0057], ["O", "2i", 0.2416, 0.3022, 0.8885], ["O", "2i", 0.2481, 0.1429, 0.5559], ["O", "2i", 0.3, 0.5684, 0.0973], ["O", "2i", 0.3581, 0.7207, 0.5714], ["O", "2i", 0.4398, 0.2364, 0.1017], ["O", "2i", 0.4662, 0.4835, 0.3324], ["O", "2i", 0.4781, 0.0335, 0.7649]]}}, "structure": {"cell": {"a": 6.835, "b": 7.241, "c": 9.508, "alpha": 93.46, "beta": 91.55, "gamma": 115.98}, "sites": [["Zr", "1a", 0, 0, 0], ["Zr", "1a", 0.018, 0.5414, 0.9569], ["Zr", "1a", 0.1313, 0.7771, 0.6467], ["Zr", "1a", 0.1634, 0.3158, 0.598], ["Zr", "1a", 0.3201, 0.6625, 0.3342], ["Zr", "1a", 0.3582, 0.2035, 0.291], ["Zr", "1a", 0.4669, 0.429, 0.975], ["Zr", "1a", 0.6535, 0.3269, 0.6701], ["Zr", "1a", 0.6869, 0.8703, 0.6254], ["Zr", "1a", 0.7953, 0.1084, 0.3061], ["Zr", "1a", 0.8327, 0.6515, 0.2664], ["V", "1a", 0.5311, 0.975, 0.9338], ["O", "1a", 0.0234, 0.4744, 0.7224], ["O", "1a", 0.0295, 0.9896, 0.2237], ["O", "1a", 0.0412, 0.0131, 0.6278], ["O", "1a", 0.065, 0.7137, 0.429], ["O", "1a", 0.0928, 0.6071, 0.1691], ["O", "1a", 0.1229, 0.3113, 0.9755], ["O", "1a", 0.1239, 0.3274, 0.3747], ["O", "1a", 0.0898, 0.8176, 0.8684], ["O", "1a", 0.3631, 0.1315, 0.0457], ["O", "1a", 0.3614, 0.6555, 0.5593], ["O", "1a", 0.3997, 0.3849, 0.7626], ["O", "1a", 0.3912, 0.7131, 0.9545], ["O", "1a", 0.4203, 0.2634, 0.5043], ["O", "1a", 0.445, 0.9673, 0.3042], ["O", "1a", 0.4578, 0.9927, 0.7202], ["O", "1a", 0.4576, 0.4971, 0.2078], ["O", "1a", 0.6901, 0.8108, 0.3881], ["O", "1a", 0.6991, 0.3216, 0.8944], ["O", "1a", 0.7341, 0.0522, 0.09], ["O", "1a", 0.7111, 0.3469, 0.2924], ["O", "1a", 0.7621, 0.9533, 0.84], ["O", "1a", 0.7719, 0.632, 0.6382], ["O", "1a", 0.7868, 0.6613, 0.0436], ["O", "1a", 0.7894, 0.1651, 0.5418]], "relaxed_in": "r²SCAN+U (U = 1 eV on V)", "starting_structure": "a calculated one from the Materials Project"}, "ground_state": {"method": "r²SCAN+U", "program": "dft", "energy_above_hull_meV_per_atom": 20, "magnetic_order": "ferromagnetic", "kind_of_order_is_decided_in_this_method": false}, "notes_on_the_results": {"notes": ["The polarisation is given as this route's and not as the crystal's, since the crystal nearly has a centre of symmetry but for the order of its elements. The route takes ions to other sites, and the crystal's own distortion may give far less.", "Relaxed with its symmetry held, the reference came out 120 meV per atom above the crystal. It is given with its own axes, origin and order of sites.", "The shifts of the crystal's sites run from the reference to the crystal, and are measured from the mean of the O atoms. The largest shift in any direction is 1.27 Å, of Zr.", "The path has a hump, 42% of the way from the crystal to the reference. It may be far smaller or absent on a better path, and another route could be easier. Without the hump, the barrier would be the reference's own height.", "The ideal field, which is too unsure to be given as a value, came out as at most 106 MV/cm, from the path's steepest slope of the energy against the polarisation, with the whole crystal turning over at once. Real crystals switch at far lower fields, by moving the walls between domains, if they don't break down first.", "The path has a gap at every point that was calculated.", "Another reference, in space group C2/m, lies 57.9 meV per atom above the crystal. It gives no polarisation, since the electrons' state and its Berry phase couldn't be followed smoothly to it.", "Another reference, in space group P-1, lies 116 meV per atom above the crystal. It gives no polarisation, since a point on the way to it couldn't be calculated.", "The calculations for the lowest reference didn't settle, so no depth is given for the polar well.", "With a U this crystal's electrons have several states, which weren't searched again in the reference. That could therefore lie lower, so its energy, the well's depth and the field aren't given as values. Where a reference slides back into the crystal, it is relaxed again from a symmetric filling of the orbitals, which can leave it tens of meV per atom too high.", "The remaining notes are on the crystal's structure and ground state.", "The magnetic order is undecided, since the lowest states are too close to rank with confidence."]}, "run_times": {"this_property": ["r²SCAN+U relaxation, 6 runs (36 atoms, spin-polarised): from 36 s (32 k-points, 2 steps) to 3.5 min (24 k-points, 15 steps) on 16 vCPUs (AMD EPYC), summing to 8.2 min.", "r²SCAN+U single point, 3 runs (36 atoms, spin-polarised): from 70 s (100 k-points) to 90 s (120 k-points) on 16 vCPUs (AMD EPYC), summing to 4.1 min.", "r²SCAN+U single point with band energies, 7 runs (36 atoms, spin-polarised): from 73 s (100 k-points, bands at 30 k-points) to 2.9 min (120 k-points, bands at 31 k-points) on 16 vCPUs (AMD EPYC), summing to 13 min.", "r²SCAN+U single point with Berry-phase polarisation, 38 runs (36 atoms, 48 k-points, spin-polarised): 3.6 to 8.1 min each on 16 vCPUs (AMD EPYC), summing to 3.4 h.", "r²SCAN+U single point with Berry-phase polarisation, with its SCF unconverged, 3 runs (36 atoms, 48 k-points, spin-polarised): 6.7 to 16 min each on 16 vCPUs, summing to 32 min.", "Together these used 70 vCPU-hours."]}}